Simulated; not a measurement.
{"formula": "BiRuSe", "space_group": "P2_1/c", "property": "point defect", "of": {"defect": "Ru vacancy"}, "method": {"name": "r²SCAN supercell at one k-point, searched from several starting structures in PBEsol, corrected for its size, and set against HSE06's band edges", "program": "VASP 6.6.1, with our DFT code for the band edges and the permittivity, and pydefect 0.10.1 for the correction"}, "notes": ["Charges from +2 to −2 were calculated, in a supercell of 48 atoms whose images lie 9.7 Å apart. There, at one mean-value k-point, away from Γ, VASP relaxed eleven defect structures with PBEsol, and then, with r²SCAN, the best at each charge that the defect held. A relaxation stops, often at its first step in the second functional, once it is predicted to gain under 4 meV more in the first or 8 meV in the second, and that gain is counted. One that runs out of steps may have up to 50 meV left. The size correction (after Kumagai and Oba) uses a static permittivity of 35 to 39 by axis.", "Two or more of the vacancy's holes can bond the anions around it in many ways, and the search began from few of those. In our tests on cations' vacancies a wider one lowered some states by over 1 eV, and changed the stable charges of 25 of 38, mostly by adding a positive one low in the gap. So at the charges that hold that many holes the energy may be too high, and a stable charge or a level may be missing or wrong.", "The remaining notes are on the crystal's structure and ground state.", "Without spin–orbit coupling, the gap in r²SCAN of a compound of Pb, Bi or Po can be far wider than the real one, as it is in PbTe and Bi₂Te₃."], "caution": "Some of these results are doubtful; see the notes after them.", "structure": {"cell": {"a": 6.55, "b": 6.444, "c": 6.568, "beta": 113.34}, "sites": [["Bi", "4e", 0.145, 0.1375, 0.3749], ["Ru", "4e", 0.2966, 0.5123, 0.3024], ["Se", "4e", 0.3524, 0.6356, 0.6761]], "relaxed_in": "r²SCAN", "starting_structure": "a calculated one, made by putting other elements into a structure from the Materials Project or the Crystallography Open Database and relaxing it with the learned potential PET-OMat"}, "values": {"host_band_gap_eV": 0.94, "stable_charges": [1, 0, -1, -2], "further_charges_may_be_stable": true, "transition_levels": [{"charges": "+1/0", "above_valence_band_eV": 0.49, "below_conduction_band_eV": 0.45}, {"charges": "0/-1", "above_valence_band_eV": 0.6, "below_conduction_band_eV": 0.34}, {"charges": "-1/-2", "above_valence_band_eV": 0.7, "below_conduction_band_eV": 0.24}], "formation_energy_with_fermi_level_at_valence_band_top_eV": {"+2": 1.49, "+1": 1.21, "0": 1.71, "-1": 2.31, "-2": 3.01}, "formation_energy_with_fermi_level_in_mid_gap_eV": 1.68, "growth_for_these_energies": {"favours_the_defect": "most", "chemical_potentials_from_elements_at_0_K_eV": {"Ru": -0.18}, "in_equilibrium_with": ["elemental Bi", "solid Bi₂Se₃ from the Materials Project"]}, "opposite_growth": {"chemical_potentials_from_elements_at_0_K_eV": {"Ru": 0.0}, "in_equilibrium_with": ["elemental Ru"], "adds_to_formation_energy_eV": 0.19}, "unpaired_electrons": {"+1": 1, "0": 0, "-1": 1, "-2": 0}, "capture_of_a_carrier": {"charge_before": 0, "captures": "hole", "zero_phonon_line_eV": 0.49, "relaxation_energy_eV": 0.05, "mean_phonon_energy_meV": null, "huang_rhys_factor": null, "classical_barrier_to_nonradiative_capture_eV": null, "emission_peak_if_radiative_eV": 0.44, "emission_width_at_300_K_eV": 0.12}}, "ground_state": {"method": "r²SCAN", "program": "our DFT code", "energy_above_hull_meV_per_atom": 0, "magnetic_order": "none"}, "notes_on_the_results": {"notes": ["Aligned by the mean electrostatic potential, HSE06's valence-band top lies 0.33 eV below r²SCAN's, and its conduction-band bottom 0.13 eV above r²SCAN's, whose gap is 0.49 eV with the supercell's settings. These values leave out spin–orbit coupling, which narrows the ground state's gap by 0.05 eV. Unless it is said below, a deep level stays put while those edges move, so its depth changes by that edge's shift.", "At a charge of 0, its 3 nearest Se (at first 2.44 to 2.49 Å away) move by under 0.05 Å on average, its 3 nearest Bi (at first 2.72 to 2.78 Å away) move about 0.05 Å inwards, and its nearest Ru (at first 2.90 Å away) moves by under 0.05 Å on average. At a charge of −1, with one unpaired electron and 64% of the atoms' spin on three Ru, one Bi and one Se, its 3 nearest Se (at first 2.44 to 2.49 Å away) move by under 0.05 Å on average, its 3 nearest Bi (at first 2.72 to 2.78 Å away) move about 0.05 Å inwards, and its nearest Ru (at first 2.90 Å away) moves about 0.05 Å outwards. At a charge of +1, with one unpaired electron and 50% of the atoms' spin on one Bi and four Ru, its 3 nearest Se (at first 2.44 to 2.49 Å away) move about 0.05 Å outwards, its 3 nearest Bi (at first 2.72 to 2.78 Å away) move by under 0.05 Å on average, and its nearest Ru (at first 2.90 Å away) moves by under 0.05 Å on average. At a charge of −2, its 3 nearest Se (at first 2.44 to 2.49 Å away) move about 0.05 Å inwards, its 3 nearest Bi (at first 2.72 to 2.78 Å away) move about 0.05 Å inwards, and its nearest Ru (at first 2.90 Å away) moves about 0.05 Å outwards.", "At a charge of 0 the defect can capture a hole from the valence-band top, which frees 0.49 eV. The atoms then move, by 1.3 amu^½ Å in mass-weighted distance, and give 0.05 eV to phonons, so the emission peaks at 0.44 eV. They relax too little within the cell for the phonons' energy to be told from noise, but by a classical estimate the band is 0.12 eV wide at half its height at 300 K. As it came, that energy is 18 meV, for a Huang–Rhys factor of 3.1, which is only for information. The two states' parabolas cross 0.89 eV up, which is the classical barrier to capture without light. Any error in HSE06's gap passes into these energies. With so little relaxation the barrier can't be told from noise either. In our tests in GaN, this method's emission peaks were 0.15 to 0.9 eV too low.", "That near the conduction-band bottom, and at so high a charge, (−1/−2) may not lie in the gap at all, given the error of the correction for the cell's size.", "At a charge of +2, where it isn't stable, the last carriers may be the band's own, which only so small a cell holds near the defect. The depth of the level (−1/−2) is nearly all the valence-band top's move to HSE06's and the size correction, so it may in truth be shallow. The charges 0 and −1 are stable by 0.05 eV at most, which is within this method's error, so they may not all be stable."], "on_the_method": {"known_error": "This sort of defect wasn't checked systematically, but donors' levels deeper than 0.1 eV were 0.4 eV from measured ones on average, and anion vacancies' 0.6 eV; formation energies were 0.5 eV off for Schottky and Frenkel pairs, nearly all in halides, and a like calculation of neutral oxygen vacancies was 0.8 eV off."}}, "run_times": {"this_property": ["Our DFT code, r²SCAN single point (12 atoms, 40 k-points): 11 s on 4 vCPUs (AMD EPYC).", "Our DFT code, HSE06 single point with band energies (12 atoms, 64 k-points, bands at 6 k-points): 3.3 min on 16 vCPUs (AMD EPYC).", "Our DFT code, HSE06 single point (12 atoms, 64 k-points): 2.4 min on 16 vCPUs (AMD EPYC).", "Our DFT code, r²SCAN single point with band energies (12 atoms, 80 k-points, bands at 4 k-points): 16 s on 4 vCPUs (AMD EPYC).", "Our DFT code, r²SCAN DFPT Γ-point phonons, permittivity and Born charges with their ground state (12 atoms, 150 k-points, further k-points of its own for the field's response): 4.4 min on 16 vCPUs (AMD EPYC).", "pydefect, finite-size charge corrections, 16 runs: 2 to 3 s each on 4 vCPUs (AMD EPYC), summing to 34 s.", "Its runs, timed or not, include those on the perfect crystal, and any on an element, but not those behind its hull of competing phases."]}}